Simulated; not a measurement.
{"formula": "Mg2ZnSeS2", "space_group": "Cmc2_1", "property": "point defect", "of": {"defect": "Li on Mg's site"}, "method": {"name": "r²SCAN supercell at one k-point, searched from several starting structures in PBEsol, corrected for its size, and set against HSE06's band edges", "program": "VASP 6.6.1, with our DFT code for the band edges and the permittivity, and pydefect 0.10.1 for the correction", "known_error": "Twenty-four acceptors' levels were 0.26 eV from measured ones on average, and mostly too deep; formation energies were 0.5 eV off for Schottky and Frenkel pairs, nearly all in halides, and a like calculation of neutral oxygen vacancies was 0.8 eV off."}, "notes": ["Charges from +1 to −1 were calculated, in a supercell of 48 atoms whose images lie 9.6 Å apart. There, at one mean-value k-point, away from Γ, VASP relaxed eight defect structures with PBEsol, and then, with r²SCAN, the best at each charge that the defect held. A relaxation stops, often at its first step in the second functional, once it is predicted to gain under 4 meV more in the first or 8 meV in the second, and that gain is counted. One that runs out of steps may have up to 50 meV left. The size correction (after Kumagai and Oba) uses a static permittivity of 7.0 to 7.6 by axis.", "Only the nearest neighbours are listed, so longer bonds may be left out.", "The remaining notes are on the crystal's structure and ground state.", "The gap in r²SCAN is typically 20 to 30% too narrow, by our tests."], "caution": "Some of these results are doubtful; see the notes after them.", "structure": {"cell": {"a": 11.991, "b": 6.971, "c": 6.532}, "sites": [["Mg", "8b", 0.1706, 0.1625, 0], ["Zn", "4a", 0, 0.3251, 0.4845], ["Se", "4a", 0, 0.3421, 0.8607], ["S", "8b", 0.163, 0.1692, 0.3759]], "relaxed_in": "r²SCAN", "starting_structure": "a calculated one from the Alexandria database"}, "values": {"stable_charges": null, "transition_levels": null, "formation_energy_with_fermi_level_at_valence_band_top_eV": null, "formation_energy_with_fermi_level_in_mid_gap_eV": null}, "ground_state": {"method": "r²SCAN", "program": "our DFT code", "energy_above_hull_meV_per_atom": 36, "magnetic_order": "none"}, "notes_on_the_results": {"notes": ["The band edges are HSE06's, by our DFT code, 3.8 eV apart. Aligned by the mean electrostatic potential, HSE06's valence-band top lies 0.40 eV below r²SCAN's, and its conduction-band bottom 0.04 eV above r²SCAN's, whose gap is 3.37 eV with the supercell's settings. Unless it is said below, a deep level stays put while those edges move, so its depth changes by that edge's shift.", "The defect's levels aren't settled, since at a charge of +1 the whole cell rearranged. Started from the same rearrangement, the perfect supercell gains nothing that matters in PBEsol, so the rearrangement is the defect's own, and reaches too far for this cell.", "The study goes on without counting those runs of the defect, so none of the numbers below is settled. As the Fermi level rises through the gap, the defect's charge goes from 0 to −1. (0/−1) lies 1.04 eV above the valence-band top and 2.77 eV below the conduction-band bottom: its hole traps itself on a single Se (one with 1 Li, 1 Mg and 2 Zn neighbours). That comes from the closed shell's own orbital, counted from the band edge, which avoids the self-interaction that spreads such a carrier. This level moves with that edge, so HSE06's shift is no part of its depth.", "At a charge of −1, it has 3 S at 2.43 Å and 1 Se at 2.54 Å, where Mg had 3 S at 2.45 Å and 1 Se at 2.57 Å. At a charge of 0 the defect has the trapped hole. 73% of its orbital is on one Se. The Se's 2 bonds to Zn, of 2.43 Å, lengthen by 0.09 Å, its bond to Mg, of 2.53 Å, lengthens by 0.11 Å, and its bond to Li, of 2.54 Å, lengthens by 0.65 Å. The Se moves 0.35 Å relative to those neighbours.", "Formation energy, not settled: 0.05 eV with the Fermi level in mid-gap (0.92 eV at the valence-band top and −1.86 eV at the conduction-band bottom), under the conditions of growth that favour the defect most, with chemical potentials, counted from the elements at 0 K, of −2.14 eV for Li and −3.09 eV for Mg, in equilibrium with elemental Se, solid MgS from the Materials Project, solid ZnSe from the Materials Project, solid Li₂Se from the Materials Project and solid ZnS from the Materials Project. Where the energy is below zero, the defect would form until it had moved the Fermi level. These energies put the crystal 36 meV per atom above its competing phases of other formulas, so it is taken as level with them, which narrows the chemical potentials' range or fixes them.", "At a charge of 0 the defect can capture an electron from the conduction-band bottom, which frees 2.77 eV. Its luminescence isn't settled, since its levels aren't, so these numbers are only for information. The atoms then move, by 3.6 amu^½ Å in mass-weighted distance, and give 0.67 eV to phonons, so the emission peaks at 2.10 eV. Of that relaxation, 0.12 eV is the correction for the cell's size, mostly for the ions' polarisation beyond it. The motion and its forces are only those within the cell. By the forces that set off that motion, the phonons' mean energy is 27 meV, and so the Huang–Rhys factor is 25. That makes the band 0.32 eV wide at half its height in the cold, and 0.46 eV at 300 K. The two states' parabolas cross 1.6 eV up, which is the classical barrier to capture without light. Any error in HSE06's gap passes into these energies.", "At a charge of +1 at least one starting structure didn't settle, or rearranged the whole cell, and is left out.", "These further numbers aren't settled. A state at a charge of +1 isn't counted, since the whole cell rearranged. If it is counted, then by r²SCAN's own states, at +1, 0 and −1, without the trapped one, the uncounted state at a charge of +1 misses being stable by 0.03 eV."]}, "run_times": {"this_property": ["Our DFT code, r²SCAN single point (12 atoms, 36 k-points): 14 s on 4 vCPUs (Intel Xeon Platinum 8259CL).", "Our DFT code, HSE06 single point (12 atoms, 3×3×3 k-mesh): 29 s on 16 vCPUs (AMD EPYC).", "Our DFT code, r²SCAN single point with band energies (12 atoms, 105 k-points, bands at 4 k-points): 11 s on 4 vCPUs (Intel Xeon 6975P-C).", "Our DFT code, r²SCAN DFPT Γ-point phonons, permittivity and Born charges with their ground state (12 atoms, 36 k-points, further k-points of its own for the field's response): 39 s on 16 vCPUs (AMD EPYC).", "pydefect, finite-size charge corrections, 14 runs: 1 to 4 s each on 4 vCPUs, summing to 32 s.", "Its runs, timed or not, include those on the perfect crystal, and any on an element, but not those behind its hull of competing phases."]}}